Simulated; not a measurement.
{"formula": "ThP7", "space_group": "P2_12_12_1", "property": "surface energy and work function", "of": {"face": "(0 0 1)", "termination": "half a plane of P, with 2 P at 0.53 Å beneath it as cut"}, "method": {"name": "r²SCAN on a slab", "program": "dft", "known_error": "In our r²SCAN tests, work functions were 0.2 eV too low on average and up to 0.7 (37 faces of 16 crystals), and five elements' mean surface energies within 21% of measurement; compounds' are untested."}, "notes": ["The surface stress is rough: in our test on one face of a metal, it went from 0.8 to 1.9 N/m with the mesh and the thickness.", "The cut leaves half of one plane on each side, and a face that ends in a whole plane can have very different values.", "The cut breaks 6.9 P–P (2.19 to 2.25 Å) and 6.9 Th–P (2.96 to 3.05 Å) bonds per nm², for the two new faces together.", "The slab is bare and stoichiometric. A learned potential (PET-OMat) chose its cut and starting positions, from which r²SCAN relaxed it. A reconstruction may have been missed, and no other thickness was tried.", "The values leave out spin–orbit coupling."], "caution": "Some of these results are doubtful; see the notes after them.", "values": {"surface_energy_J_per_m2": 0.68, "work_function_eV": 5.17, "tensile_surface_stress_averaged_over_directions_N_per_m": 1.1, "outer_atoms_move_out_from_slab_middle_A": {"P": {"least": -0.41, "greatest": -0.3}}}, "structure": {"cell": {"a": 5.678, "b": 10.26, "c": 10.45}, "sites": [["Th", "4a", 0.1367, 0.0124, 0.3305], ["P", "4a", 0.0107, 0.7573, 0.4995], ["P", "4a", 0.0482, 0.766, 0.7135], ["P", "4a", 0.0545, 0.0516, 0.0505], ["P", "4a", 0.1371, 0.5588, 0.7414], ["P", "4a", 0.1812, 0.7472, 0.2042], ["P", "4a", 0.2089, 0.5514, 0.9488], ["P", "4a", 0.2317, 0.2421, 0.5006]], "relaxed_in": "r²SCAN", "starting_structure": "a calculated one from the Materials Project", "slab": {"atoms": 32, "thickness_A": 10.5, "surface_cell": {"a": 5.68, "b": 10.26, "gamma": 90.0}}}, "ground_state": {"method": "r²SCAN", "program": "dft", "energy_above_hull_meV_per_atom": 29, "magnetic_order": "none"}, "notes_on_the_results": {"notes": ["Relaxing forms new P–P bonds of 2.17 Å in place of severed ones.", "It moves P atoms by up to 1.6 Å, so the values are of a face that has rearranged, and may no longer end as it was cut.", "Another cut of this face gives 0.66 J/m²."]}, "run_times": {"this_property": ["The learned potential PET-OMat, first guess at the structure, which DFT may not use (32 atoms): 7 s on 4 vCPUs (AMD EPYC).", "The learned potential PET-OMat, screening and relaxations of candidate slabs, 4 runs: from 1.7 min (at most 112 atoms, 1 face) to 6.5 min (at most 112 atoms, 12 faces) on 16 vCPUs (Intel Xeon), summing to 16 min.", "r²SCAN relaxation in a fixed cell, 5 runs (cell with vacuum): from 61 s (32 atoms, 28 k-points, 8 steps) to 3.2 min (64 atoms, 21 k-points, 7 steps) on 16 vCPUs (Intel Xeon), summing to 8.4 min.", "r²SCAN single point, 8 runs: from 44 s (32 atoms, 60 k-points, cell with vacuum) to 2.7 min (64 atoms, 40 k-points, cell with vacuum) on 16 vCPUs (Intel Xeon), summing to 12 min.", "r²SCAN single point with band energies (32 atoms, 60 k-points, bands at 18 k-points, cell with vacuum): 57 s on 16 vCPUs (Intel Xeon).", "Together these used 9.9 vCPU-hours.", "These runs were for 5 cuts of its faces together."]}}